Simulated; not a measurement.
{"material": "amorphous Ta₇₉Cu₁₅Ti₆", "nominal_atomic_percent": {"Cu": 15.0, "Ta": 79.0, "Ti": 6.0}, "how_its_cells_were_made": "The learned potential PET-MAD-S 1.6 cooled 6 melts of about 100 atoms (starting temperature 2600 to 3000 K) at 20 to 68 K/ps, with its pressure corrected to DFT's, to 45% of their starting temperature, and then to 300 K in a few ps. VASP, in r²SCAN at one k-point, without spin, then relaxed each glass's atoms and volume at 0 K. So fast a quench leaves more disorder than a real glass has, and the composition may really crystallise or unmix.", "cell": "Number 4 of 5. One cell's values scatter about the glass's.", "atoms_in_the_cell": {"Cu": 15, "Ta": 79, "Ti": 6}, "structure": {"method": "A learned potential's quench, relaxed in r²SCAN by VASP.", "cubic_cell_side_angstrom": 12.049, "positions_angstrom": {"Cu": [[5.59, 0.11, 2.99], [4.99, 5.4, 4.45], [8.78, 0.4, 1.38], [1.32, 4.89, 10.21], [6.98, 5.6, 8.09], [1.25, 3.26, 1.68], [11.06, 3.68, 2.41], [1.75, 7.64, 1.71], [4.23, 1.97, 8.3], [7.16, 2.19, 2.11], [8.11, 2.77, 6.08], [9.86, 1.75, 3.04], [6.03, 7.92, 1.96], [7.7, 6.16, 1.26], [6.71, 4.74, 5.91]], "Ta": [[6.03, 0.62, 6.64], [1.91, 9.38, 4.05], [5.5, 9.7, 7.35], [10.06, 7.0, 0.01], [1.25, 11.68, 5.95], [1.1, 2.48, 11.02], [4.07, 4.14, 6.6], [8.27, 3.91, 3.77], [7.98, 9.78, 8.79], [4.79, 8.15, 4.78], [2.92, 1.74, 6.0], [3.21, 4.26, 0.32], [9.04, 6.85, 9.19], [2.52, 10.88, 10.76], [4.33, 4.92, 9.54], [8.83, 11.64, 10.71], [8.61, 1.0, 7.92], [7.64, 5.16, 10.62], [1.32, 4.26, 5.86], [6.5, 3.15, 8.35], [3.77, 6.41, 2.24], [7.68, 0.74, 4.32], [5.8, 4.45, 2.17], [10.33, 0.72, 5.41], [3.11, 3.66, 3.65], [11.49, 8.49, 2.7], [2.0, 3.31, 8.43], [7.69, 8.46, 11.44], [0.64, 8.65, 11.59], [1.62, 0.87, 0.97], [10.27, 10.17, 0.73], [0.61, 2.12, 4.09], [2.08, 6.29, 7.84], [9.42, 8.26, 4.74], [5.82, 3.3, 11.4], [4.18, 11.54, 0.82], [10.34, 9.26, 10.15], [10.72, 3.91, 5.1], [3.83, 1.42, 10.76], [9.02, 4.05, 0.87], [7.43, 7.86, 6.68], [11.92, 6.92, 5.49], [8.61, 10.62, 6.22], [4.34, 2.08, 1.64], [9.4, 10.79, 3.41], [4.2, 11.09, 5.26], [1.31, 0.6, 8.75], [4.77, 6.79, 7.14], [5.39, 6.28, 11.98], [4.33, 9.77, 2.75], [0.84, 9.71, 8.65], [0.84, 5.45, 3.23], [10.05, 6.03, 3.08], [2.72, 0.28, 3.38], [10.4, 8.36, 7.46], [10.91, 1.84, 9.47], [8.62, 8.41, 2.1], [10.75, 11.33, 8.08], [4.22, 8.84, 0.1], [10.76, 1.77, 0.39], [0.19, 5.49, 0.61], [11.97, 11.59, 3.08], [2.69, 6.46, 4.99], [5.57, 2.51, 4.54], [9.17, 5.82, 6.11], [7.25, 6.62, 3.95], [2.63, 8.94, 6.62], [11.97, 6.97, 9.72], [8.42, 2.39, 10.58], [1.68, 10.21, 1.42], [3.56, 11.36, 8.12], [6.03, 7.59, 9.49], [10.58, 4.46, 10.63], [6.9, 9.75, 4.22], [2.69, 6.73, 11.16], [5.54, 10.46, 10.41], [11.45, 9.92, 5.44], [11.87, 11.56, 11.0], [6.56, 0.8, 0.09]], "Ti": [[9.19, 3.84, 8.22], [6.9, 10.46, 1.27], [3.4, 8.57, 9.24], [11.95, 2.12, 6.92], [11.49, 5.0, 7.84], [6.33, 0.57, 9.38]]}}, "density": {"method": "The volume that VASP's r²SCAN gave after the learned potential's quench.", "known_error": "Against 31 measured amorphous metals it was 3% high on average, and its root-mean-square error in a change was 9%.", "g_per_cm3": 14.7}, "resistivity": {"method": "Calculated by the Kubo–Greenwood formula, in r²SCAN without spin, by our plane-wave PAW DFT code, at 500 eV on a shifted 3×3×3 mesh. The formula's delta function is broadened to a half-width of 0.1 eV at 1/e of its height. The conductivity is averaged over the axes. The structure is VASP's relaxed one, with no thermal motion, so the temperature enters only by the Fermi function. Spin–orbit coupling, localisation beyond the cell, and a real sample's impurities, voids and surfaces are left out.", "known_error": "It narrowly missed our bar on 93 measured amorphous metals with under 40% of Mn, Fe and Co. It was about 10% low on average, and the root-mean-square error of the logarithm was 26% (32% among films), against 53% for one constant. By a split made afterwards, the 71 that are based on transition metals give 21% against 28%, with 83% of clearly different pairs in the right order, where our bar is 85%. All ten that measure over 300 µΩ cm came out at 0.4 to 0.7 of that. Only one of the 93 held nitrogen, and none was a boride or phosphide of an early transition metal.", "at_300_k_microohm_cm": 149.0, "at_other_broadenings_microohm_cm": {"0.05 eV": 148.0, "0.2 eV": 148.0, "0.4 eV": 144.0}, "notes_on_the_results": {"cautions": ["Among the checked alloys that were calculated at 100 to 200 µΩ cm, one constant did as well as this method (22%), so a small difference from another such alloy may not be real."]}}, "density_of_states": {"method": "Our sums over the same levels, in r²SCAN without spin, by our plane-wave PAW DFT code, each broadened by exp(−x²/s²) with s = 0.15 eV, and counting both spins.", "known_error": "It wasn't checked against measurements. A measured Sommerfeld coefficient is larger than the bare one, by the electrons' coupling to vibrations and spins.", "at_the_fermi_level_per_ev_and_atom": 0.8}, "run_times": ["r²SCAN ground state and Kubo–Greenwood sums in our DFT code (100 atoms): 426 s on 16 vCPUs (AMD EPYC)."]}